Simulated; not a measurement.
{"material": "amorphous Ba₂Ta₂O₇ on Si", "family": "amorphous insulators on silicon, germanium and other cubic channels", "design": {"channel": "Si", "host": "Ta", "guest": "Ba", "share": 0.5, "nitrogen": 0}, "what": "one cell of amorphous Ba₂Ta₂O₇", "formula": "Ba18Ta18O63", "method": "Quenched from the melt with the learned potential PET-MAD, which also gave the vibrations, and relaxed with its cell in r²SCAN (our DFT code). The gap with vibrations is from one snapshot, so its difference from the gap at rest is noisy. A gap is at Γ. It passes over one filled level for every 20 anions, and up to as many empty ones that are spread over fewer than ten atoms. The optical permittivity is from r²SCAN in VASP.", "check_against_measurements": {"summary": "This method failed its check, against internal photoemission from one group on 12 channels and photoemission from seven groups on silicon. Between channels, a change in the insulator's conduction edge over the channel's valence edge was 0.68 eV off (root mean square), where 0.5 was allowed and predicting no change gives 0.70. A change of insulator was 0.69 eV off for electrons, against 0.64, and 0.87 for holes, against 0.92. Without silica, both were about twice as far off as predicting no change. Against internal photoemission, the conduction edges of insulators other than silica lay 0.5 eV too low on silicon, on average, and 0.5 eV too high on germanium. Barriers for holes were 0.7 eV too high on average, and Al₂O₃'s and HfO₂'s on silicon 0.9 to 2.3 eV too high. Nine of the alloy channels weren't compared, SiGe among them. The channel's gap, which the barrier for electrons subtracts, is unchecked, as are the density, the permittivity and the bonds.", "properties": {}}, "caveats": ["By our own rule, a cell is partly crystallised if its cations' strongest Bragg peak is over half a perfect crystal's. Glassy ones have 0.15 to 0.4 of it, and some lie between.", "The hybrid's gaps of these glasses can miss those of real films by about 2 eV either way. Silica's is 9.9 eV against a measured 8.9 (Afanas'ev and Stesmans, 2000)."], "quench_ps": 13.8, "partly_crystallised": false, "density_g_cm3": 5.879, "optical_permittivity_zz": 3.171, "gap_ev": {"r2scan": 3.948, "hse06": 4.885, "dielectric_dependent_pbe0": 6.186, "dielectric_dependent_pbe0_with_vibrations": 5.904}, "cations": {"Ba": {"anions_around": 6.444, "median_bond_angstrom": 2.731}, "Ta": {"anions_around": 4.944, "median_bond_angstrom": 1.899}}, "largest_force_left_ev_angstrom": 0.064, "structure_from_learned_potential": {"lattice_angstrom": [[12.382, 0.0, 0.0], [0.0, 12.382, 0.0], [0.0, 0.0, 12.382]], "sites_fractional": [["O", 0.8566, 0.1383, 0.3135], ["Ta", 0.4067, 0.0795, 0.8798], ["O", 0.6621, 0.9743, 0.6447], ["O", 0.9415, 0.7808, 0.2489], ["Ta", 0.2943, 0.2511, 0.4787], ["Ta", 0.1868, 0.7691, 0.4252], ["O", 0.1491, 0.2985, 0.5378], ["Ta", 0.7637, 0.3709, 0.598], ["O", 0.2936, 0.8471, 0.4937], ["O", 0.7167, 0.1265, 0.1181], ["Ba", 0.6303, 0.2093, 0.3276], ["O", 0.7445, 0.3777, 0.277], ["O", 0.0102, 0.1993, 0.845], ["O", 0.8141, 0.7597, 0.0653], ["O", 0.2143, 0.1461, 0.3964], ["Ba", 0.55, 0.8069, 0.7526], ["Ba", 0.3581, 0.4825, 0.2661], ["Ba", 0.8925, 0.6826, 0.5798], ["O", 0.6543, 0.5658, 0.0207], ["Ba", 0.3073, 0.7913, 0.0274], ["O", 0.1918, 0.9738, 0.1443], ["O", 0.7779, 0.5751, 0.4362], ["Ta", 0.6976, 0.4672, 0.1495], ["Ba", 0.1237, 0.1507, 0.028], ["O", 0.851, 0.0234, 0.8121], ["O", 0.9247, 0.0568, 0.6253], ["O", 0.4597, 0.1482, 0.1682], ["O", 0.316, 0.3963, 0.4385], ["O", 0.817, 0.9051, 0.5166], ["Ta", 0.2583, 0.4581, 0.9932], ["Ta", 0.0112, 0.0744, 0.765], ["O", 0.7382, 0.5091, 0.6454], ["Ba", 0.5654, 0.573, 0.5081], ["O", 0.0804, 0.7394, 0.7699], ["O", 0.7756, 0.9392, 0.205], ["O", 0.9667, 0.9807, 0.1296], ["O", 0.9998, 0.5276, 0.7034], ["O", 0.4329, 0.0074, 0.7523], ["O", 0.3998, 0.9777, 0.9834], ["Ta", 0.5003, 0.6985, 0.2225], ["Ta", 0.0845, 0.5981, 0.8065], ["Ba", 0.8062, 0.5038, 0.8516], ["Ba", 0.0207, 0.1573, 0.4658], ["O", 0.9306, 0.1869, 0.0903], ["O", 0.2072, 0.5887, 0.9191], ["O", 0.7164, 0.7887, 0.3582], ["Ta", 0.4795, 0.2561, 0.0721], ["O", 0.4579, 0.6586, 0.3578], ["Ba", 0.9376, 0.8239, 0.9073], ["Ta", 0.8438, 0.4737, 0.3545], ["O", 0.9889, 0.5011, 0.3388], ["O", 0.1277, 0.8741, 0.3287], ["O", 0.4435, 0.8417, 0.2115], ["O", 0.0755, 0.9702, 0.8509], ["O", 0.1633, 0.3631, 0.9392], ["O", 0.6433, 0.7509, 0.1647], ["O", 0.5918, 0.9954, 0.4186], ["Ta", 0.8523, 0.0911, 0.1747], ["Ba", 0.1901, 0.2893, 0.7382], ["O", 0.5803, 0.3411, 0.1374], ["O", 0.9823, 0.5955, 0.9186], ["O", 0.7716, 0.3965, 0.0355], ["Ba", 0.5257, 0.1379, 0.5943], ["O", 0.8121, 0.5586, 0.2098], ["O", 0.0911, 0.7321, 0.5313], ["O", 0.347, 0.7399, 0.8177], ["O", 0.2242, 0.5462, 0.7129], ["Ba", 0.3464, 0.0077, 0.3278], ["Ta", 0.7943, 0.7946, 0.2225], ["O", 0.5639, 0.803, 0.9662], ["O", 0.0986, 0.7786, 0.0855], ["O", 0.2208, 0.64, 0.3611], ["O", 0.1268, 0.0902, 0.6713], ["O", 0.2776, 0.1477, 0.8788], ["Ta", 0.3506, 0.5919, 0.7866], ["O", 0.5144, 0.184, 0.937], ["Ba", 0.2196, 0.8882, 0.6938], ["O", 0.3856, 0.4865, 0.8938], ["Ta", 0.6781, 0.7116, 0.9987], ["O", 0.6023, 0.7771, 0.5533], ["O", 0.4651, 0.5964, 0.6943], ["O", 0.8453, 0.8257, 0.7162], ["O", 0.4038, 0.6399, 0.1261], ["O", 0.3559, 0.34, 0.0656], ["Ta", 0.811, 0.9613, 0.6715], ["Ba", 0.1344, 0.4967, 0.5037], ["Ta", 0.0757, 0.8888, 0.182], ["Ba", 0.8005, 0.2152, 0.9284], ["O", 0.3451, 0.2248, 0.62], ["Ba", 0.5742, 0.9625, 0.1112], ["O", 0.582, 0.5451, 0.2217], ["O", 0.8666, 0.3693, 0.4803], ["O", 0.43, 0.1882, 0.4187], ["O", 0.794, 0.3005, 0.725], ["O", 0.6396, 0.3161, 0.5359], ["Ba", 0.0174, 0.5889, 0.1397], ["O", 0.7353, 0.7037, 0.8615], ["Ta", 0.6719, 0.8812, 0.4735], ["O", 0.2048, 0.4945, 0.1266]]}, "structure_after_r2scan": {"lattice_angstrom": [[12.613, -0.049, -0.257], [-0.049, 12.257, -0.221], [-0.257, -0.221, 12.318]], "sites_fractional": [["O", 0.8521, 0.1271, 0.3115], ["Ta", 0.3964, 0.074, 0.8894], ["O", 0.6556, 0.9632, 0.6369], ["O", 0.9426, 0.7787, 0.2568], ["Ta", 0.2767, 0.2328, 0.4818], ["Ta", 0.2112, 0.7776, 0.4521], ["O", 0.138, 0.2877, 0.5443], ["Ta", 0.7589, 0.3418, 0.5995], ["O", 0.3162, 0.8711, 0.5067], ["O", 0.727, 0.1097, 0.1043], ["Ba", 0.6551, 0.1978, 0.3324], ["O", 0.747, 0.3889, 0.2626], ["O", 0.0079, 0.2221, 0.8583], ["O", 0.8173, 0.7493, 0.0615], ["O", 0.1944, 0.1253, 0.3976], ["Ba", 0.5374, 0.8049, 0.7457], ["Ba", 0.3275, 0.4905, 0.2869], ["Ba", 0.9138, 0.7249, 0.5392], ["O", 0.664, 0.565, 0.9959], ["Ba", 0.2941, 0.7904, 0.0232], ["O", 0.187, 0.9584, 0.15], ["O", 0.772, 0.5806, 0.4534], ["Ta", 0.7126, 0.4785, 0.1322], ["Ba", 0.1227, 0.138, 0.0332], ["O", 0.8368, 0.0376, 0.8182], ["O", 0.8925, 0.09, 0.6336], ["O", 0.5004, 0.1832, 0.1707], ["O", 0.2972, 0.3772, 0.4404], ["O", 0.8111, 0.9211, 0.5128], ["Ta", 0.2799, 0.4738, 0.0082], ["Ta", 0.9873, 0.0955, 0.7777], ["O", 0.6955, 0.4697, 0.6342], ["Ba", 0.5592, 0.5753, 0.5079], ["O", 0.1037, 0.7632, 0.801], ["O", 0.7789, 0.9227, 0.2012], ["O", 0.9693, 0.9642, 0.1325], ["O", 0.9988, 0.5732, 0.6842], ["O", 0.4319, 0.9946, 0.7666], ["O", 0.3978, 0.9857, 0.0038], ["Ta", 0.4972, 0.676, 0.1929], ["Ta", 0.0916, 0.616, 0.8026], ["Ba", 0.8142, 0.5197, 0.8243], ["Ba", 0.0082, 0.1444, 0.4724], ["O", 0.9351, 0.1743, 0.0988], ["O", 0.2124, 0.5861, 0.9176], ["O", 0.7251, 0.7848, 0.3602], ["Ta", 0.4998, 0.2819, 0.0655], ["O", 0.4664, 0.645, 0.3315], ["Ba", 0.9362, 0.8324, 0.9104], ["Ta", 0.8346, 0.4835, 0.3639], ["O", 0.9756, 0.517, 0.3561], ["O", 0.1521, 0.8425, 0.326], ["O", 0.4385, 0.8193, 0.1886], ["O", 0.0535, 0.9976, 0.8693], ["O", 0.2151, 0.3499, 0.9552], ["O", 0.6411, 0.741, 0.1548], ["O", 0.5883, 0.986, 0.4001], ["Ta", 0.8554, 0.0723, 0.1717], ["Ba", 0.1934, 0.2841, 0.7503], ["O", 0.6352, 0.3421, 0.0681], ["O", 0.99, 0.5999, 0.9072], ["O", 0.8283, 0.443, 0.0409], ["Ba", 0.5027, 0.1098, 0.5912], ["O", 0.8014, 0.5873, 0.2252], ["O", 0.111, 0.784, 0.555], ["O", 0.3516, 0.7384, 0.8234], ["O", 0.2157, 0.5451, 0.7124], ["Ba", 0.3371, 0.9972, 0.3185], ["Ta", 0.7951, 0.774, 0.2233], ["O", 0.5717, 0.8107, 0.9593], ["O", 0.09, 0.762, 0.0851], ["O", 0.2439, 0.6336, 0.4261], ["O", 0.095, 0.0945, 0.6781], ["O", 0.2586, 0.1104, 0.8679], ["Ta", 0.3483, 0.5906, 0.7849], ["O", 0.4837, 0.2019, 0.9298], ["Ba", 0.2086, 0.9227, 0.7111], ["O", 0.393, 0.4916, 0.8902], ["Ta", 0.6829, 0.7151, 0.9853], ["O", 0.5956, 0.7747, 0.5402], ["O", 0.452, 0.595, 0.6853], ["O", 0.8721, 0.846, 0.705], ["O", 0.3879, 0.612, 0.1025], ["O", 0.3918, 0.379, 0.0934], ["Ta", 0.8036, 0.9725, 0.6713], ["Ba", 0.1241, 0.4871, 0.5172], ["Ta", 0.0748, 0.8694, 0.1879], ["Ba", 0.8049, 0.2408, 0.953], ["O", 0.3282, 0.2029, 0.6244], ["Ba", 0.5751, 0.9557, 0.1249], ["O", 0.5828, 0.5337, 0.1859], ["O", 0.8462, 0.3672, 0.4756], ["O", 0.4061, 0.1704, 0.4219], ["O", 0.8176, 0.3113, 0.7338], ["O", 0.656, 0.244, 0.5449], ["Ba", 0.9988, 0.5682, 0.1217], ["O", 0.7358, 0.7175, 0.8473], ["Ta", 0.6673, 0.8806, 0.4697], ["O", 0.1954, 0.5002, 0.1275]]}, "run_times": ["r²SCAN and HSE06 on the channel's crystal in our DFT code (8 atoms): 26 s on 16 vCPUs (Intel Xeon).", "melt, quench and vibrations of the glass with PET-MAD, 6 runs (99 atoms): 1,516 to 2,154 s each on 4 vCPUs (AMD EPYC).", "r²SCAN relaxation of the glass in our DFT code, 6 runs (99 atoms): 281 to 821 s each on 16 vCPUs (AMD EPYC, Intel Xeon).", "levels of the glass in our DFT code, once with HSE06 and twice with dielectric-dependent PBE0, 6 runs (99 atoms): 267 to 786 s each on 16 vCPUs (AMD EPYC, Intel Xeon).", "melt and quench of the insulator on the channel with PET-MAD, 10 runs (203 atoms): 536 to 1,494 s each on 16 vCPUs (AMD EPYC, Intel Xeon).", "r²SCAN relaxation of the stack in our DFT code, 10 runs (203 atoms): 139 to 433 s each on 16 vCPUs (AMD EPYC, Intel Xeon)."]}